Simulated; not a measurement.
{"material": "amorphous SiO₂/largely crystalline HfO₂ with an oxide layer of 50% Gd and 50% Zr", "family": "dipole layers between amorphous silica and largely crystalline hafnia", "design": {"dopant": "Gd", "codopant": "Zr", "share": 50}, "added_cations_1e14_per_cm2": {"Gd": 3.63, "Zr": 3.63}, "method": "Learned potentials made this structure. NEP89 quenched the two films, and PET-MAD relaxed them, and then, with every mass set to 25 u, melted the middle of the stack at 5000 K, held it at 3200 K for 4.5 ps, cooled it to 1400 K in 9 ps and then to 100 K, and relaxed it. r²SCAN in VASP at 420 eV (PAW, Γ point, dipole correction) then relaxed it for up to 12 steps, towards 0.12 eV/Å. Atoms tagged 0 stayed where the potentials put them, and those tagged 2 moved as one body. A threshold shift is the vacuum step of a blank, which is the same stack with a layer of HfO₂, less this stack's. The learned potential is poor for open 4f shells, so it melted Y in place of Gd, and only the DFT relaxation tells the two apart. There Gd is trivalent, with its 4f electrons held in the core, so their levels are left out of the gap. Our DFT code has no PAW file of Eu, Gd or Yb with 4f in the core, so VASP calculated these cells. The undoped ones are our DFT code's.", "check_against_measurements": "This method missed its check: for six elements, differences between mean shifts were 0.32 V off, where 0.25 was allowed and predicting no change gives 0.44. That supports a large change's direction, and not its size. The other quantities are unchecked. Measured with Gd alone, in other stacks: about −0.35 V from a cap of unknown dose, though +0.11 V without the gate's silicon overlayer (Caraveo-Frescas et al., Applied Physics Letters, 2012). No measured shift was compared for Zr.", "limits": "There is no silicon channel, gate metal or fixed charge, and the layer was put at the interface by hand. The potentials have no explicit long-range electrostatics. PET-MAD's energies favour large dipoles more than r²SCAN's do, so it probably exaggerates differences between layers. The slab's free faces can set its gap. The melt's height is fixed by an assumed volume for each oxide, which the added thickness mostly repeats.", "note": "This is one small glass. Its step scatters from glass to glass by 0.6 to 1.2 V, depending on the layer, so only the mean of many is a prediction. A state's shares are of its weight inside VASP's PAW spheres, and another division would give other shares.", "zero_of_the_shifts": "The blank only adds HfO₂ to HfO₂, which should shift nothing, yet its vacuum step lies 0.26 ± 0.05 V from that of the stack with no layer, for an unknown cause. So the zero of these shifts is unsure by about that much, and those from the blank were mostly more negative than the measured ones. This layer's mean shift is negative from the blank and positive from the stack with no layer, so the calculation doesn't show which way it moves a threshold.", "threshold_shift_of_all_cells_V": {"mean": -0.202, "standard_error": 0.063, "cells": 128, "mean_from_the_stack_with_no_layer": 0.063}, "r2SCAN": {"vacuum_step_hafnia_less_silica_eV": -0.244, "slab_gap_eV": 4.368, "highest_filled_state_shares": {"Si": 0.0, "O": 0.94, "Hf": 0.06, "Gd": 0.0, "Zr": 0.0}, "lowest_empty_state_shares": {"Si": 0.27, "O": 0.6, "Hf": 0.03, "Gd": 0.07, "Zr": 0.04}, "threshold_shift_V": -1.296, "largest_force_left_eV_per_angstrom": 0.124, "dopants": {"Gd": {"effective_coordination_number": 4.85, "oxygen_bond_angstrom": 2.265, "share_of_its_oxygens_on_Si": 0.47, "share_of_its_oxygens_on_Hf": 0.53}, "Zr": {"effective_coordination_number": 4.78, "oxygen_bond_angstrom": 2.047, "share_of_its_oxygens_on_Si": 0.17, "share_of_its_oxygens_on_Hf": 0.72}}, "Si_O_Si_bridges": 42, "oxygens_on_one_Si": 11, "O_O_bonds": 0}, "structure_from_the_learned_potentials": {"cell_angstrom": [10.5, 10.5, 30.0], "elements": "Si O Si O O O O Si Si Si O Si Si O O O O O Si O O O Si Si O O Si O O Si Si O Si O O O O O Si O O Si O O O O O Si Si O O O O Si Si O O O O O O Si Si O O O O Si O Si O O O Hf Hf O Hf Hf O Hf Hf O O O O O O O O O Hf Hf Hf O O O O O O O Hf Hf Hf Hf O O O O Hf O O O Hf O O Hf O O O O O Hf O O O O O Hf O O O O Hf O Hf Hf Hf Hf O O O O O Hf O O O O O Gd O O O O O Zr Zr O Gd O Gd Zr O Zr O Gd", "tags": "1111100100001101100111010101011000010011100001010010110000011100101110112221112112112111112221111212111212121111121222121121221211121111121112211111111111111111111111", "positions_angstrom": [[7.191, 7.054, 10.068], [0.673, 5.959, 16.453], [1.606, 6.32, 12.536], [3.153, 1.664, 12.427], [7.162, 0.301, 10.008], [4.228, 0.771, 6.263], [3.615, 0.023, 8.618], [10.102, 6.47, 10.352], [8.544, 1.323, 6.379], [1.654, 8.799, 6.883], [7.317, 7.693, 6.36], [6.32, 3.353, 6.415], [7.388, 5.636, 12.757], [6.94, 3.054, 10.4], [10.498, 6.438, 8.804], [6.653, 6.175, 11.348], [8.753, 7.357, 10.457], [3.289, 8.769, 6.714], [4.272, 9.977, 7.233], [6.29, 8.392, 9.982], [0.392, 2.506, 11.591], [8.422, 6.748, 13.217], [1.027, 1.058, 6.094], [5.668, 3.034, 9.43], [3.034, 5.487, 8.28], [4.434, 2.183, 10.035], [7.544, 6.204, 7.003], [9.985, 8.203, 15.498], [8.376, 9.32, 8.243], [3.654, 1.11, 10.997], [7.294, 2.775, 11.978], [3.107, 3.1, 7.389], [0.102, 6.146, 7.224], [7.594, 2.522, 5.83], [7.888, 10.376, 5.963], [8.47, 1.667, 12.001], [9.104, 5.886, 6.696], [1.35, 9.315, 8.425], [0.757, 3.948, 10.869], [9.8, 0.33, 10.172], [9.93, 4.874, 10.693], [2.081, 4.222, 7.924], [1.308, 1.248, 7.7], [0.946, 4.78, 6.917], [2.177, 1.953, 5.316], [1.674, 4.74, 11.973], [8.712, 1.345, 8.023], [6.279, 9.757, 10.908], [7.343, 9.203, 6.963], [6.665, 4.953, 6.422], [6.058, 2.255, 12.804], [1.139, 9.95, 5.836], [4.758, 10.358, 11.177], [4.072, 5.736, 9.463], [8.544, 0.18, 9.147], [5.803, 9.532, 7.355], [6.145, 2.661, 7.894], [0.892, 7.412, 6.575], [7.179, 6.339, 8.582], [7.953, 4.144, 12.565], [1.466, 3.76, 9.401], [9.918, 1.12, 11.61], [2.012, 0.276, 8.811], [4.918, 3.121, 5.578], [0.727, 7.077, 11.345], [10.025, 1.533, 5.734], [2.15, 0.751, 10.339], [0.724, 7.147, 15.381], [5.131, 4.575, 9.407], [3.613, 2.255, 6.089], [4.058, 6.916, 10.414], [6.939, 9.268, 12.294], [2.089, 9.657, 22.835], [9.095, 7.985, 23.965], [0.356, 5.549, 22.357], [0.275, 1.021, 17.601], [9.093, 2.618, 21.725], [9.347, 2.336, 16.899], [9.105, 4.559, 22.862], [3.566, 7.273, 16.903], [5.729, 7.646, 20.128], [7.346, 6.74, 24.093], [4.006, 1.161, 21.491], [7.166, 1.082, 21.504], [5.593, 1.593, 23.539], [7.384, 6.287, 16.48], [6.853, 8.94, 17.797], [4.761, 3.12, 15.67], [0.373, 6.212, 20.387], [7.793, 1.295, 17.651], [3.836, 0.258, 23.372], [7.337, 0.257, 23.384], [5.593, 7.994, 23.959], [4.029, 8.996, 20.24], [5.241, 3.626, 18.552], [3.029, 6.896, 12.894], [1.995, 9.756, 18.896], [3.848, 9.18, 24.675], [4.782, 9.556, 14.142], [9.096, 1.589, 23.555], [3.667, 0.469, 19.431], [2.964, 3.28, 16.556], [5.976, 2.205, 17.277], [3.856, 5.552, 22.355], [3.864, 3.728, 21.082], [2.095, 1.593, 23.537], [7.329, 6.356, 20.441], [2.084, 7.086, 22.158], [3.96, 4.998, 18.974], [2.063, 1.632, 19.918], [7.561, 8.927, 15.192], [9.884, 3.868, 17.963], [2.067, 2.627, 21.704], [5.606, 4.566, 22.852], [0.404, 8.893, 20.642], [0.335, 0.255, 23.382], [5.586, 7.086, 22.153], [3.845, 6.738, 24.096], [6.119, 5.558, 13.813], [0.341, 9.175, 24.684], [5.029, 6.746, 18.419], [7.552, 0.24, 19.462], [7.335, 9.178, 24.684], [2.254, 6.881, 18.53], [2.105, 4.563, 22.854], [0.346, 6.734, 24.102], [7.338, 3.606, 21.312], [7.361, 5.55, 22.355], [0.34, 3.616, 21.304], [3.386, 1.48, 17.55], [9.226, 9.603, 18.952], [5.595, 9.658, 22.823], [5.979, 5.104, 15.798], [9.094, 1.562, 19.919], [0.308, 0.348, 19.607], [9.14, 7.853, 20.206], [5.614, 2.666, 21.815], [2.092, 7.989, 23.964], [5.748, 0.764, 15.917], [9.436, 6.985, 18.406], [0.351, 1.093, 21.601], [9.098, 7.082, 22.157], [9.089, 9.653, 22.838], [2.194, 7.973, 20.225], [7.231, 3.543, 16.377], [2.215, 4.173, 18.337], [5.637, 0.933, 19.082], [10.474, 0.232, 12.821], [2.032, 8.07, 15.77], [8.82, 8.806, 13.48], [3.953, 5.188, 16.755], [2.432, 0.965, 14.953], [7.287, 8.937, 20.463], [1.912, 3.562, 14.938], [3.852, 6.332, 20.533], [5.714, 9.32, 15.958], [8.333, 7.911, 16.894], [10.077, 2.087, 15.062], [4.943, 7.632, 13.151], [0.708, 6.538, 13.878], [4.654, 1.285, 14.051], [1.185, 2.04, 13.899], [4.99, 7.238, 15.465], [0.443, 5.448, 18.38], [3.994, 9.21, 17.195], [1.999, 10.262, 16.672]]}, "structure_after_r2SCAN": {"cell_angstrom": [10.5, 10.5, 30.0], "elements": "Si O Si O O O O Si Si Si O Si Si O O O O O Si O O O Si Si O O Si O O Si Si O Si O O O O O Si O O Si O O O O O Si Si O O O O Si Si O O O O O O Si Si O O O O Si O Si O O O Hf Hf O Hf Hf O Hf Hf O O O O O O O O O Hf Hf Hf O O O O O O O Hf Hf Hf Hf O O O O Hf O O O Hf O O Hf O O O O O Hf O O O O O Hf O O O O Hf O Hf Hf Hf Hf O O O O O Hf O O O O O Gd O O O O O Zr Zr O Gd O Gd Zr O Zr O Gd", "tags": "1111100100001101100111010101011000010011100001010010110000011100101110112221112112112111112221111212111212121111121222121121221211121111121112211111111111111111111111", "positions_angstrom": [[7.21, 7.034, 10.077], [0.738, 5.857, 16.3], [1.654, 6.236, 12.473], [3.165, 1.671, 12.402], [7.152, 0.299, 9.985], [4.228, 0.771, 6.263], [3.615, 0.023, 8.618], [10.116, 6.449, 10.346], [8.544, 1.323, 6.379], [1.654, 8.799, 6.883], [7.317, 7.693, 6.36], [6.32, 3.353, 6.415], [7.469, 5.528, 12.724], [7.022, 3.038, 10.33], [10.498, 6.438, 8.804], [6.695, 6.106, 11.33], [8.776, 7.349, 10.46], [3.289, 8.769, 6.714], [4.272, 9.977, 7.233], [6.306, 8.373, 10.021], [0.402, 2.464, 11.54], [8.473, 6.675, 13.148], [1.027, 1.058, 6.094], [5.7, 3.032, 9.429], [3.034, 5.487, 8.28], [4.461, 2.188, 10.026], [7.544, 6.204, 7.003], [10.114, 8.16, 15.427], [8.376, 9.32, 8.243], [3.67, 1.119, 10.974], [7.381, 2.715, 11.902], [3.107, 3.1, 7.389], [0.102, 6.146, 7.224], [7.594, 2.522, 5.83], [7.888, 10.376, 5.963], [8.523, 1.578, 11.966], [9.104, 5.886, 6.696], [1.35, 9.315, 8.425], [0.742, 3.904, 10.823], [9.826, 0.288, 10.137], [9.93, 4.85, 10.66], [2.081, 4.222, 7.924], [1.308, 1.248, 7.7], [0.946, 4.78, 6.917], [2.177, 1.953, 5.316], [1.685, 4.653, 11.926], [8.712, 1.345, 8.023], [6.298, 9.761, 10.918], [7.343, 9.203, 6.963], [6.665, 4.953, 6.422], [6.1, 2.22, 12.665], [1.139, 9.95, 5.836], [4.775, 10.373, 11.185], [4.095, 5.734, 9.445], [8.544, 0.18, 9.147], [5.803, 9.532, 7.355], [6.145, 2.661, 7.894], [0.892, 7.412, 6.575], [7.179, 6.339, 8.582], [8.079, 4.063, 12.484], [1.457, 3.725, 9.368], [9.982, 1.045, 11.596], [2.012, 0.276, 8.811], [4.918, 3.121, 5.578], [0.807, 7.018, 11.275], [10.025, 1.533, 5.734], [2.163, 0.767, 10.328], [0.812, 7.065, 15.266], [5.143, 4.566, 9.396], [3.613, 2.255, 6.089], [4.105, 6.916, 10.399], [6.986, 9.298, 12.292], [2.322, 9.569, 22.576], [9.328, 7.898, 23.706], [0.589, 5.461, 22.098], [0.442, 0.939, 17.401], [9.336, 2.55, 21.5], [9.429, 2.263, 16.744], [9.338, 4.472, 22.603], [3.7, 7.079, 16.692], [5.971, 7.537, 19.801], [7.579, 6.653, 23.834], [4.225, 1.082, 21.264], [7.408, 1.023, 21.283], [5.827, 1.505, 23.28], [7.584, 6.017, 16.305], [6.92, 8.581, 17.729], [4.932, 2.954, 15.52], [0.631, 6.124, 20.165], [7.948, 1.107, 17.485], [4.07, 0.17, 23.113], [7.571, 0.169, 23.125], [5.826, 7.906, 23.7], [4.242, 8.864, 19.992], [5.46, 3.579, 18.25], [3.092, 6.738, 12.848], [2.183, 9.662, 18.688], [4.081, 9.092, 24.416], [4.745, 9.39, 14.107], [9.329, 1.502, 23.296], [3.876, 0.343, 19.249], [3.103, 3.091, 16.34], [6.111, 1.996, 17.13], [4.089, 5.464, 22.096], [4.096, 3.633, 20.815], [2.328, 1.506, 23.278], [7.538, 6.264, 20.186], [2.318, 6.999, 21.899], [4.105, 4.851, 18.756], [2.28, 1.514, 19.703], [7.656, 8.75, 15.106], [9.986, 3.759, 17.825], [2.29, 2.535, 21.468], [5.839, 4.478, 22.593], [0.63, 8.8, 20.416], [0.568, 0.168, 23.123], [5.82, 6.998, 21.894], [4.079, 6.651, 23.837], [6.215, 5.352, 13.761], [0.574, 9.088, 24.425], [5.189, 6.538, 18.149], [7.777, 0.18, 19.335], [7.568, 9.09, 24.425], [2.446, 6.709, 18.316], [2.338, 4.476, 22.595], [0.579, 6.647, 23.843], [7.569, 3.521, 21.088], [7.594, 5.462, 22.096], [0.578, 3.538, 21.052], [3.702, 1.321, 17.406], [9.408, 9.544, 18.79], [5.828, 9.57, 22.564], [6.104, 4.879, 15.744], [9.32, 1.509, 19.698], [0.513, 0.272, 19.387], [9.343, 7.814, 20.006], [5.848, 2.592, 21.577], [2.325, 7.901, 23.705], [5.97, 0.582, 15.743], [9.623, 6.891, 18.255], [0.568, 1.033, 21.367], [9.332, 6.994, 21.898], [9.322, 9.565, 22.579], [2.401, 7.856, 19.988], [7.416, 3.304, 16.212], [2.366, 3.991, 18.103], [5.847, 0.843, 18.953], [10.562, 0.133, 12.76], [2.174, 7.924, 15.576], [8.942, 8.754, 13.399], [4.04, 5.024, 16.522], [2.602, 1.231, 15.015], [7.488, 8.858, 20.281], [2.068, 3.714, 14.77], [4.071, 6.223, 20.277], [5.825, 9.141, 15.87], [8.448, 7.665, 16.746], [10.229, 2.14, 14.917], [5.034, 7.473, 13.057], [0.705, 6.488, 13.757], [4.794, 1.13, 13.939], [1.344, 2.219, 13.791], [5.176, 7.086, 15.33], [0.61, 5.301, 18.215], [4.118, 9.013, 17.046], [2.153, 10.138, 16.477]]}, "run_times": ["melt and quench of 2 cells with the learned potential PET-MAD, 64 runs (166 atoms): 2,068 to 4,930 s each on 4 vCPUs (AMD EPYC, Intel Xeon).", "r²SCAN relaxation in VASP, 128 runs (166 atoms): 1,004 to 11,550 s each on 16 vCPUs (AMD EPYC, Intel Xeon).", "HSE06 single point in VASP, 4 runs (166 atoms): 1,607 to 2,056 s each on 16 vCPUs (AMD EPYC, Intel Xeon)."]}